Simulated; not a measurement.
{"formula": "LaYB12", "space_group": "Fm-3m", "property": "relaxed structure and formation energy", "method": {"name": "r²SCAN", "program": "dft", "known_error": "On alloys and other crystals with few anions or none in our tests, it missed measured formation enthalpies by 0.05 eV per atom and volumes by 1.5% on average. Its competing phases and elements may have used any of our builds. Put on one zero, their energies agreed within 0.13 meV per atom in nine of ten, but about one magnetic run in fifty ended in another state."}, "notes": ["A learned potential took the relaxation's first steps, and DFT finished it. No distortion of lower symmetry was looked for, except any that an order of spins or orbitals brings, so the crystal may be unstable against one.", "The hull is built from a list of measured and predicted phases of these elements, in the same method. Most of those were relaxed by a learned potential and then loosely by DFT, which in a few left the potential's cell as it was.", "In our tests the cohesive energies of 22 transition metals missed by 0.4 eV per atom on average, and a compound carries its elements' errors in proportion.", "The states at the Fermi level are averaged over about 0.1 eV."], "structure": {"cell": {"a": 8.244}, "sites": [["La", "4a", 0, 0, 0], ["Y", "4b", 0.5, 0.5, 0.5], ["B", "48g", 0.0997, 0.25, 0.25]], "relaxed_in": "r²SCAN", "before_relaxation": {"source": "a guess, made by putting other elements into another crystal's structure, and relaxing or resizing it with learned potentials", "space_group": "Fm-3m", "cell": {"a": 8.242}, "sites": [["La", "4a", 0, 0, 0], ["Y", "4b", 0.5, 0.5, 0.5], ["B", "48g", 0.0999, 0.25, 0.25]]}}, "values": {"formation_energy_eV_per_atom": -0.543, "energy_above_hull_meV_per_atom": 10, "cohesive_energy_eV_per_atom": 6.42, "band_gap_eV": 0.0, "states_at_fermi_level_per_eV_per_atom": 0.12, "unenhanced_sommerfeld_coefficient_mJ_per_K2_per_mol_of_atoms": 0.28, "density_g_per_cm3": 4.24, "volume_Å3_per_atom": 10.01, "magnetic_order": "none", "dimensions_of_bonding": 3, "is_polar": false, "nearest_neighbours_Å": {"B–B": 1.64, "La–B": 3.03, "Y–B": 3.03}, "neighbours": {"La": "24 B at 3.03 Å", "Y": "24 B at 3.03 Å", "B": "5 B (1 at 1.64 and 4 at 1.75 Å), 2 La at 3.03 Å and 2 Y at 3.03 Å"}, "lowest_mixture_of_other_formulas": [{"formula": "LaB6", "space_group": "Pm-3m", "share_of_atoms": 0.5, "formation_energy_eV_per_atom": -0.628, "structure_is_from": "the Materials Project"}, {"formula": "YB4", "space_group": "P4/mbm", "share_of_atoms": 0.268, "formation_energy_eV_per_atom": -0.66, "structure_is_from": "the Materials Project"}, {"formula": "YB12", "space_group": "Fm-3m", "share_of_atoms": 0.232, "formation_energy_eV_per_atom": -0.265, "structure_is_from": "the Materials Project"}], "energy_above_that_mixture_meV_per_atom": 10}, "notes_on_the_results": {"notes": ["The formation energy is relative to double hcp La, hcp Y (ferromagnetic in r²SCAN, unlike the real metal; the moments lower that metal by about 40 meV per Y atom) and α-rhombohedral B.", "Another structure of this formula, one built by analogy with a form of LaGdB₁₂, in space group P4/mmm, lies 2 meV per atom below the crystal, which counts as a tie, and has nearly the same volume.", "The relaxed crystal is itself among the listed phases, one built by analogy with a form of LaSmB₁₂.", "No lower state came from starting with parallel or opposed spins."]}, "run_times": {"relaxation_and_ground_state": ["The learned potential PET-MAD, first guess at the structure, which DFT may not use (14 atoms): 14 s on 4 vCPUs (AMD EPYC).", "r²SCAN single point, 5 runs (14 atoms): from 6 s (6×6×6 k-mesh, light settings) to 8 s (6×6×6 k-mesh, spin-polarised, light settings) on 4 vCPUs (AMD EPYC), summing to 37 s.", "r²SCAN single point, 2 runs (28 atoms, 108 k-points, spin-polarised, light settings): 6 s each on 16 vCPUs (AMD EPYC).", "r²SCAN relaxation (14 atoms, 7×7×7 k-mesh, 5 steps): 10 s on 4 vCPUs (AMD EPYC).", "r²SCAN single point with band energies (14 atoms, 7×7×7 k-mesh, bands at 68 k-points): 11 s on 4 vCPUs (AMD EPYC).", "Together these used 8.0 vCPU-minutes."]}}